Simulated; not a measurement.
{"formula": "AgScS2", "space_group": "P3m1", "property": "elastic stiffness", "method": {"name": "r²SCAN, from the stresses under strains of about 1% with the atoms relaxed, at 0 K", "program": "dft", "known_error": "In our tests of r²SCAN on semiconductors and insulators without moments, the bulk modulus was typically 6% from the measured one (167 crystals), and the shear modulus 4%, mostly too high (57)."}, "notes": ["The constants are the independent ones, in Voigt's notation, with x along a and y in the plane of a and b.", "The first three moduli are a polycrystal's, as Hill's means of Reuss's and Voigt's bounds, and they give the sound speeds and the Debye temperature. The hydrostatic bulk modulus is a single crystal's, in the limit of zero pressure. The minimum conductivity is Cahill's estimate of what vibrations alone would carry in the same solid fully disordered, at high temperature, and isn't the crystal's.", "An elastically stable crystal can still have unstable vibrations.", "The remaining notes are on the crystal's structure and ground state.", "r²SCAN puts Cu's and Ag's filled d levels too high, so such a compound's gap is typically 0.6 to 1.1 eV too narrow, and can close."], "caution": "Some of these results are doubtful; see the notes after them.", "values": {"bulk_modulus_GPa": 74.0, "shear_modulus_GPa": 20.6, "young_modulus_GPa": 56.5, "poisson_ratio": 0.37, "elastically_stable": true, "elastic_constants_GPa": {"C11": 114, "C12": 47.1, "C13": 55.3, "C33": 123, "C44": 10.2, "C14": 0.1}, "density_g_per_cm3": 4.31, "hydrostatic_bulk_modulus_GPa": 73.8, "bulk_modulus_bounds_GPa": [73.8, 74.2], "shear_modulus_bounds_GPa": [17.4, 23.8], "universal_anisotropy_index": 1.8, "bulk_over_shear_modulus": 3.6, "young_moduli_along_x_y_z_GPa": [84.1, 84.1, 85.5], "linear_compressibilities_along_x_y_z_per_TPa": [4.93, 4.93, 3.68], "longitudinal_sound_speed_km_per_s": 4.85, "transverse_sound_speed_km_per_s": 2.18, "mean_sound_speed_km_per_s": 2.46, "debye_temperature_K": 266, "minimum_lattice_thermal_conductivity_W_per_m_K": 0.68}, "structure": {"cell": {"a": 3.78, "c": 6.751}, "sites": [["Ag", "1a", 0, 0, 0], ["Sc", "1b", "1/3", "2/3", 0.4436], ["S", "1a", 0, 0, 0.6405], ["S", "1c", "2/3", "1/3", 0.2251]], "relaxed_in": "r²SCAN", "starting_structure": "a calculated one from the Alexandria database"}, "ground_state": {"method": "r²SCAN", "program": "dft", "energy_above_hull_meV_per_atom": 0, "magnetic_order": "none"}, "notes_on_the_results": {"notes": ["The crystal is so anisotropic that its polycrystal's shear modulus, and what follows from that, is only a rough guide."]}, "run_times": {"this_property": ["r²SCAN relaxation in a fixed cell for the elastic constants, 5 runs (4 atoms, 243 k-points): from 11 s (2 steps) to 40 s (5 steps) on 4 vCPUs (Intel Xeon), summing to 2.5 min."]}}